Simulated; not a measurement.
{"formula": "NbMoFe4", "space_group": "F-43m", "property": "relaxed structure and formation energy", "method": {"name": "r²SCAN", "program": "dft", "known_error": "On magnetic metals in our tests, it missed measured formation enthalpies by 0.08 eV per atom and volumes by 2% on average. Its competing phases and elements may have used any of our builds. Put on one zero, their energies agreed within 0.13 meV per atom in nine of ten, but about one magnetic run in fifty ended in another state."}, "notes": ["A learned potential took the relaxation's first steps, and DFT finished it. No distortion of lower symmetry was looked for, except any that an order of spins or orbitals brings, so the crystal may be unstable against one.", "The hull is built from a list of measured and predicted phases of these elements, in the same method. Most of those were relaxed by a learned potential and then loosely by DFT, which in a few left the potential's cell as it was.", "In our tests the cohesive energies of 22 transition metals missed by 0.4 eV per atom on average, and a compound carries its elements' errors in proportion.", "The states at the Fermi level are averaged over about 0.1 eV.", "The formation energy is relative to bcc Nb, bcc Mo and ferromagnetic bcc Fe.", "Our list of phases has no other structure of this formula, so none was compared.", "r²SCAN puts the magnetic metals Cr, Fe and Co too low in energy beside many of their compounds, so one that has been made can seem unstable, most of all where that element is among its competing phases. In our tests, the formation energies of CoSb, Co₂P, Zr₂Co, HfCo₂, FeGe, FeSi and Cr₃Si lay about 0.1 to 0.2 eV per atom above measured ones, but those of Pt's alloys with Cr or Fe (CrPt₃, FePt, FePt₃ and Fe₃Pt) lay about as far below.", "r²SCAN can give a metal moments that are too large, or that the real one lacks, and can choose the wrong order."], "structure": {"cell": {"a": 6.839}, "sites": [["Nb", "4a", 0, 0, 0], ["Mo", "4c", 0.25, 0.25, 0.25], ["Fe", "16e", 0.6247, 0.6247, 0.6247]], "relaxed_in": "r²SCAN", "before_relaxation": {"source": "a calculated one from the Alexandria database", "space_group": "F-43m", "cell": {"a": 6.746}, "sites": [["Nb", "4a", 0, 0, 0], ["Mo", "4c", 0.25, 0.25, 0.25], ["Fe", "16e", 0.6248, 0.6248, 0.6248]]}}, "values": {"formation_energy_eV_per_atom": 0.044, "energy_above_hull_meV_per_atom": 88, "cohesive_energy_eV_per_atom": 5.08, "band_gap_eV": 0.0, "states_at_fermi_level_per_eV_per_atom": 0.66, "unenhanced_sommerfeld_coefficient_mJ_per_K2_per_mol_of_atoms": 1.56, "density_g_per_cm3": 8.56, "volume_Å3_per_atom": 13.33, "magnetic_order": "ferromagnetic", "kind_of_order_is_decided_in_this_method": true, "net_moment_μB_per_formula_unit": 9.86, "dimensions_of_bonding": 3, "is_polar": false, "nearest_neighbours_Å": {"Fe–Fe": 2.41, "Mo–Fe": 2.83, "Nb–Fe": 2.84}, "neighbours": {"Nb": "12 Fe at 2.84 Å and 4 Mo at 2.96 Å", "Mo": "12 Fe at 2.83 Å and 4 Nb at 2.96 Å", "Fe": "6 Fe (3 at 2.41 and 3 at 2.42 Å), 3 Mo at 2.83 Å and 3 Nb at 2.84 Å [icosahedron]"}, "lowest_mixture_of_other_formulas": [{"formula": "Fe", "share_of_atoms": 0.5}, {"formula": "Nb4Mo5", "space_group": "P-3m1", "share_of_atoms": 0.3, "formation_energy_eV_per_atom": -0.133, "structure_is_by_analogy": true}, {"formula": "NbFe5", "space_group": "F-43m", "share_of_atoms": 0.2, "formation_energy_eV_per_atom": -0.019, "structure_is_from": "Alexandria"}], "energy_above_that_mixture_meV_per_atom": 88}, "run_times": {"relaxation_and_ground_state": ["The learned potential PET-OMat, first guess at the structure, which DFT may not use (6 atoms): 13 s on 4 vCPUs (AMD EPYC).", "r²SCAN single point, 12 runs: from 5 s (6 atoms, 432 k-points, light settings) to 47 s (12 atoms, 256 k-points, spin-polarised, light settings) on 4 vCPUs (AMD EPYC), summing to 3.8 min.", "r²SCAN single point (12 atoms, 500 k-points, spin-polarised): 15 s on 16 vCPUs (AMD EPYC).", "r²SCAN relaxation (6 atoms, 8×8×8 k-mesh, spin-polarised, 6 steps): 30 s on 4 vCPUs (AMD EPYC).", "r²SCAN relaxation (12 atoms, 256 k-points, spin-polarised, 6 steps): 22 s on 16 vCPUs (AMD EPYC).", "r²SCAN single point with band energies (6 atoms, 10×10×10 k-mesh, bands at 108 k-points, spin-polarised): 24 s on 4 vCPUs (AMD EPYC).", "Together these used 29 vCPU-minutes."]}}